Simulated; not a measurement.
{"formula": "CsTa3O6(SeO3)2", "space_group": "P-3m1", "property": "the gap in a hybrid whose exact exchange follows the crystal's screening at every distance", "method": {"name": "a range-separated dielectric-dependent hybrid, starting from the crystal as relaxed in r²SCAN", "program": "dft", "run_in": "DD-RSH-CAM with spin–orbit coupling", "in_general": "DD-RSH-CAM (Chen et al., 2018, Phys. Rev. Materials 2, 073803) has full exact exchange at short range, and at long range a share 1/ε∞, by r²SCAN. Elements beyond Ni bring spin–orbit coupling, except beside some lanthanides. Zero-point motion is omitted. On 37 semiconductors without O or Cu, at measured cells, its mean error was 0.16 eV, and plain HSE06's 0.22. Many oxides' gaps are 0.5 to 1 eV too wide. The DFT code gives the permittivity, the screening and the levels. Our own scripts fit the range, and find the band edges, taking levels between the k-mesh's points from a like hybrid of shorter range.", "caveats": ["Where a band edge is made of d levels whose shell isn't full, DD-RSH-CAM's gap can be far too wide: by 1 to 3 eV in the monoxides from MnO to NiO (Liu et al., 2020, J. Phys.: Condens. Matter 32, 015502). In our tests it is 0.7 eV too wide in TiO₂, whose shell is empty, and in LiCoO₂, whose cobalt has no moment, it is 6.5 eV where HSE06 gives 4.2."]}, "notes": ["The DFT code calculated the crystal as relaxed in r²SCAN, with no atom moved, and made its orbitals self-consistent in the dielectric-dependent hybrid DD-RSH-CAM. Here its share of exact exchange falls from 100% at short range to 26.1% at long range, and the rest is PBE's. The share is half way down when two electrons are 0.37 Å apart.", "Where a band edge is made of d levels whose shell isn't full, DD-RSH-CAM's gap can be far too wide: by 1 to 3 eV in the monoxides from MnO to NiO (Liu et al., 2020, J. Phys.: Condens. Matter 32, 015502). In our tests it is 0.7 eV too wide in TiO₂, whose shell is empty, and in LiCoO₂, whose cobalt has no moment, it is 6.5 eV where HSE06 gives 4.2."], "structure": {"cell": {"a": 5.549, "c": 10.662}, "sites": [["Cs", "1a", 0, 0, 0], ["Ta", "1b", 0, 0, 0.5], ["Ta", "2d", "1/3", "2/3", 0.3016], ["Se", "2d", "1/3", "2/3", 0.7501], ["O", "6i", 0.1658, 0.8342, 0.3918], ["O", "6i", 0.4925, 0.5075, 0.8233]], "relaxed_in": "r²SCAN", "starting_structure": "a measured one from the Crystallography Open Database"}, "values": {"band_gap_by_DD-RSH-CAM_in_eV": 5.72, "excess_of_the_least_direct_gap_over_the_band_gap_by_DD-RSH-CAM_in_eV": 0, "electronic_permittivity_by_r²SCAN": 3.83, "inverse_range_of_the_screening_in_Å⁻¹": 1.3}, "notes_on_the_results": {"notes": ["The share at long range is the inverse of the electronic permittivity, which by perturbation theory in r²SCAN is 3.83, the mean of the principal values 2.98, 4.26 and 4.26.", "The inverse range, μ = 1.30 Å⁻¹, is fitted to the screening, as calculated at 1208 wavevectors in the random-phase approximation on r²SCAN's bands.", "Band gap in DD-RSH-CAM, with spin–orbit coupling: 5.72 eV, direct, at Γ. Without the coupling the band gap is 5.78 eV."]}, "run_times": {"this_calculation": ["r²SCAN DFPT permittivity and Born charges with their ground state (18 atoms, 48 k-points, 48-point k-mesh for the density and further k-points of its own for the field's response): 12 s on 16 vCPUs (AMD EPYC).", "RPA@r²SCAN dielectric matrix at one q-point with its ground state (18 atoms, 4 k-points, 1,186 empty bands, 150 eV screening cutoff): 25 s on 16 vCPUs (Intel Xeon).", "DD-RSH-CAM single point (18 atoms, 36 k-points): 34 s on 16 vCPUs (AMD EPYC).", "DD-RSH-CAM's screened stand-in single point with band energies (18 atoms, 36 k-points, bands at 4 k-points): 78 s on 16 vCPUs (AMD EPYC).", "r²SCAN+SOC single point with band energies (18 atoms, 36 k-points, with a search for the band edges over many further k-points): 13 s on 16 vCPUs (Intel Xeon).", "DD-RSH-CAM+SOC single point (18 atoms, 36 k-points): 3.4 min on 16 vCPUs (AMD EPYC).", "Together these used 98 vCPU-minutes."]}}